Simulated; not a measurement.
{"formula": "NaGaSn2F8", "space_group": "P-1", "property": "refractive index and optical absorption", "method": {"name": "r²SCAN by independent particles, moved to HSE06's gap, without excitons, local fields, phonons or spin–orbit coupling", "program": "dft", "known_error": "In our tests on 54 crystals with direct gaps over 1.2 eV, it missed the refractive index measured below the gap by 3% on average, while Abbe numbers were about a quarter too high, and absorption near the edge was often only half the measured."}, "notes": ["The onsets rest on HSE06's gap, which is too narrow in such halides, and leave out excitons, which lower a real edge and so take back part of that error. In our tests on five, that gap lay from 1.5 eV under the measured edge of absorption to 0.3 above it.", "Coordinates of k are in the reciprocal axes of the conventional cell.", "The remaining notes are on the crystal's structure and ground state.", "The gap of a halide in r²SCAN is typically 25 to 35% too narrow, by our tests."], "caution": "The crystal's structure or ground state is in some doubt; see the notes after the results.", "values": {"refractive_index_at_long_wavelengths": 1.68, "electronic_permittivity": 2.81, "refractive_index_at_589_nm": 1.72, "refractive_index_at_589_nm_by_polarisation": {"at 20° from a": 1.64, "at 24° from b": 1.67, "nearly perpendicular to the ab plane": 1.85}, "birefringence_at_long_wavelengths": 0.164, "birefringence_at_589_nm": 0.209, "abbe_number": 21, "onset_of_direct_absorption_at_1_per_μm_eV": 4.4, "onset_above_band_gap_eV": 0.17, "onset_of_direct_absorption_at_10_per_μm_eV": 4.52, "direct_absorption_at_589_nm_per_μm": 0, "efficiency_of_an_ideal_solar_cell_0.5_μm_thick_by_direct_absorption_percent": 0.0}, "structure": {"cell": {"a": 5.146, "b": 5.228, "c": 7.005, "alpha": 98.73, "beta": 99.63, "gamma": 85.5}, "sites": [["Na", "1a", 0, 0, 0], ["Ga", "1b", 0, 0, 0.5], ["Sn", "2i", 0.5073, 0.4788, 0.7402], ["F", "2i", 0.2158, 0.211, 0.721], ["F", "2i", 0.1366, 0.7064, 0.6115], ["F", "2i", 0.2561, -0.0324, 0.3367], ["F", "2i", 0.329, 0.6866, 0.984]], "relaxed_in": "r²SCAN", "starting_structure": "a calculated one from the Alexandria database"}, "ground_state": {"method": "r²SCAN", "program": "dft", "energy_above_hull_meV_per_atom": 48, "magnetic_order": "none"}, "notes_on_the_results": {"notes": ["Every transition is moved up by 0.67 eV, which makes the least direct gap 4.30 eV, as in HSE06. The band gap in HSE06 is 4.23 eV, and without phonons nothing is absorbed between the two.", "The transition across r²SCAN's least direct gap, at the zone-boundary point k = (0, 0.5, 0), is forbidden or nearly so: its Kane energy 2|p|²/m is under 0.01 eV. The first transition at that point whose mean Kane energy is 1 eV or more lies 0.18 eV higher.", "Some polarisation reaches 1 per μm at 4.37 eV, and at 5.51 eV all of them do, a spread of 1.14 eV. The first polarisation lies nearly perpendicular to the ab plane and the last at 44° from b, 88° apart.", "Up to 11 eV, the mean ε₂, smoothed by 0.1 eV, has peaks of 3.2 at 4.8 eV, 2.4 at 6.6 eV and 3.2 at 7.9 eV.", "The remaining notes are on the crystal's structure and ground state.", "The crystal's relaxation moved far from the starting structure."]}, "run_times": {"this_property": ["HSE06 single point with band energies (12 atoms, 32 k-points, bands at 3 k-points): 17 s on 16 vCPUs (Intel Xeon).", "r²SCAN single point with independent-particle optics (12 atoms, 96 k-points, 24-point k-mesh for the optics, 92 bands, k·p interpolation between the k-points): 72 s on 4 vCPUs (Intel Xeon).", "r²SCAN single point with independent-particle optics (12 atoms, 96 k-points, 1 k-point for the optics, 22 empty bands): 34 s on 4 vCPUs (Intel Xeon).", "Together these used 12 vCPU-minutes."]}}